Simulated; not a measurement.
{"formula": "TlGaCl4", "space_group": "Pnma", "property": "relaxed structure and formation energy", "method": {"name": "r²SCAN+rVV10", "program": "our DFT code", "known_error": "On compounds with a large volume per atom in our tests, it missed measured formation enthalpies by 0.06 eV per atom and volumes by 1.7% on average. Its competing phases and elements may have used one too. Put on one zero, their energies agreed within 0.13 meV per atom in nine of ten, but about one magnetic run in fifty ended in another state."}, "notes": ["The values with spin–orbit coupling rest on a further run, with no atom moved. All the others leave it out. In our tests on six compounds, our DFT code and VASP differed by 0.01 eV per atom on average in the coupling's effect on the formation energy.", "The hull is built from a list of measured and predicted phases of these elements, in the same method. Most of those were relaxed by a learned potential and then loosely by DFT, which in a few left the potential's cell as it was.", "Without spin–orbit coupling, which lowers free atoms of Tl, Pb, Bi and Po, the cohesive energy is too high.", "A label such as Cl1 counts that element's sites, in the structure's order.", "The formation energy is relative to hcp Tl, α-Ga and Cl₂ molecules.", "Without spin–orbit coupling, the gap in r²SCAN+rVV10 of a halide of Tl or Pb is typically about 10% too narrow.", "With spin–orbit coupling a gap in r²SCAN+rVV10 is usually too narrow, so it needn't be nearer the real one than the gap without."], "caution": "Some of these results are doubtful; see the notes after them.", "structure": {"cell": {"a": 10.564, "b": 6.959, "c": 9.275}, "sites": [["Tl", "4c", 0.1923, 0.25, 0.2113], ["Ga", "4c", 0.066, 0.25, 0.6869], ["Cl", "4c", 0.2409, 0.25, 0.5625], ["Cl", "4c", 0.3971, 0.25, 0.9471], ["Cl", "8d", 0.0675, -0.0016, 0.8275]], "relaxed_in": "r²SCAN+rVV10", "before_relaxation": {"source": "a calculated one from the Materials Project", "space_group": "Pnma", "cell": {"a": 10.72, "b": 7.063, "c": 9.449}, "sites": [["Tl", "4c", 0.1954, 0.25, 0.2101], ["Ga", "4c", 0.0621, 0.25, 0.6861], ["Cl", "4c", 0.2311, 0.25, 0.5574], ["Cl", "4c", 0.3916, 0.25, 0.9385], ["Cl", "8d", 0.0662, 0.0003, 0.8234]]}}, "values": {"formation_energy_eV_per_atom": -1.405, "energy_above_hull_meV_per_atom": 0, "cohesive_energy_eV_per_atom": 3.18, "band_gap_eV": 4.68, "gap_is_direct": true, "least_direct_gap_eV": 4.68, "density_g_per_cm3": 4.05, "volume_Å3_per_atom": 28.41, "magnetic_order": "none", "formation_energy_with_spin_orbit_eV_per_atom": -1.373, "band_gap_with_spin_orbit_eV": 4.45, "least_direct_gap_with_spin_orbit_eV": 4.45, "dimensions_of_bonding": 3, "is_polar": false, "nearest_neighbours_Å": {"Ga–Cl": 2.17, "Tl–Cl": 3.25}, "neighbours": {"Tl": "8 Cl (6 at 3.25 to 3.30 and 2 at 3.81 Å) [4 more Cl at 4.18 to 4.22 Å]", "Ga": "4 Cl (1 at 2.17 and 3 at 2.18 Å) [GaCl₄ tetrahedron, angles 107 to 113°]", "Cl1": "1 Ga at 2.18 Å and 3 Tl (1 at 3.30 and 2 at 3.81 Å)", "Cl2": "1 Ga at 2.17 Å and 1 Tl at 3.27 Å (Ga–Cl–Tl 166°)", "Cl3": "1 Ga at 2.18 Å and 2 Tl at 3.25 and 3.26 Å"}, "lowest_mixture_of_other_formulas": [{"formula": "Tl3GaCl6", "space_group": "Cmc2_1", "share_of_atoms": 0.556, "formation_energy_eV_per_atom": -1.285, "structure_is_from": "Alexandria"}, {"formula": "GaCl3", "space_group": "P2_1/c", "share_of_atoms": 0.444, "formation_energy_eV_per_atom": -1.366, "structure_is_by_analogy": true}], "energy_above_that_mixture_meV_per_atom": -84}, "notes_on_the_results": {"notes": ["A learned potential took the relaxation's first steps, and DFT finished it. Its relaxation looked for no distortion of lower symmetry, except any that an order of spins or orbitals brings. A separate calculation of its harmonic phonons, in the same method, gave an imaginary mode. That may mean that the crystal would distort at 0 K. These values are for the structure as given.", "Through its 8 Cl, Tl shares edges with 2 Tl and 2 Ga, and corners with 6 Tl and 4 Ga. Through its 4 Cl, Ga shares edges with 2 Tl, and corners with 4 Tl.", "The GaCl₃ in the mixture lies 5 meV per atom below a measured form, which is in space group C2/m (COD 8103997).", "Another structure of this formula, one from OQMD in space group P2_1/m, lies 16 meV per atom above the crystal.", "No moments survive from a start with parallel spins.", "The band gap is direct, at Γ. The valence bands are as high at a point near k = (0, 0.2, 0), to within 0.01 eV. Here k is in the reciprocal axes of the conventional cell."]}, "run_times": {"relaxation_and_ground_state": ["Our DFT code, r²SCAN+rVV10 single point (24 atoms, 16 k-points, spin-polarised): 10 s on 16 vCPUs (AMD EPYC).", "Our DFT code, r²SCAN+rVV10 single point (24 atoms, 12 k-points): 16 s on 4 vCPUs (AMD EPYC).", "Our DFT code, r²SCAN+rVV10 relaxation, 2 runs (24 atoms): 15 s (60 k-points, 2 steps) and 19 s (16 k-points, 7 steps) on 16 vCPUs (AMD EPYC).", "Our DFT code, r²SCAN+rVV10 single point with band energies, 3 runs (24 atoms, 16 k-points): from 10 s (bands at 12 k-points) to 17 s (bands at 41 k-points) on 16 vCPUs (AMD EPYC), summing to 37 s.", "Our DFT code, r²SCAN+rVV10+SOC single point with band energies, 2 runs (24 atoms, 12 k-points): 20 s (bands at 13 k-points) and 27 s (with a search for the band edges over many further k-points) on 16 vCPUs (AMD EPYC).", "Together these used 35 vCPU-minutes."]}}